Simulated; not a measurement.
{"material": "amorphous Ti₀.₈Al₀.₂O₁.₉ on monolayer MoSe₂", "family": "amorphous insulators on monolayer channels", "design": {"channel": "MoSe2", "host": "Ti", "guest": "Al", "share": 0.2, "nitrogen": 0}, "what": "one periodic stack of amorphous Ti₀.₈Al₀.₂O₁.₉ and monolayer MoSe₂, with two interfaces", "formula": "Al8Mo12Ti32H8O80Se24", "method": "A stack is periodic, with one perfect trigonal prismatic sheet of 12 formula units between the two faces of a film of the insulator. The film was melted and quenched alone by the learned potential PET-MAD, with every mass set to 25 u, and four hydrogens on each face, which extra anions balance (two H₂O in an oxide). Restraints kept it within 21 Å, the anions apart, and each hydrogen on an anion near its face. That potential, with D3's dispersion, laid the sheet on the film and set the stack's height. Then r²SCAN+rVV10 relaxed its atoms for up to about eight steps at Γ, and r²SCAN at one other k-point lined up the sheet and the film's middle by the potentials at their atoms. The insulator's edges are medians over 6 cells of the glass alone, which PET-MAD quenched and r²SCAN relaxed. They are from PBE0 with 1/ε∞ of exact exchange, in one snapshot of PET-MAD's zero-point and 300 K vibrations. The sheet is cut from the 2H crystal, as r²SCAN+rVV10 relaxes that. Its edges are the free sheet's in HSE06, each moved as spin–orbit coupling moves r²SCAN's. The code is our DFT code, but for the crystal, the spin–orbit shifts and the glass's ε∞, which are VASP's.", "check_against_measurements": {"summary": "This method failed its check, against 20 barriers for holes by photoemission on MoS₂ and WS₂ of one or more layers. A change of insulator was 1.31 eV off (root mean square), where 0.5 was allowed and predicting no change gives 1.28. The values were 1.0 eV off, and the worst, one each of TiO₂ and ZnO, 2.5 eV. Three changes of channel on silica were 0.95 eV off, against 0.57. Six conduction edges by internal photoemission were from 0.4 eV too low to 1.4 eV too high. These figures are from before hydrogen was tethered to the anions in the melt. The channel's gap, which the barrier for electrons subtracts, is unchecked, as are the density, the permittivity and the bonds.", "properties": {}}, "caveats": ["The barriers rest on the dipoles of the film's faces, which the potential and the assumed amount of hydrogen set, and the standard errors leave that out. The potential feels no long-range field, and nothing keeps a film unpolarised. So a stack's barriers are for the film's middle, between faces whose own can differ by 2 eV. An insulator that is grown on a sheet may meet it quite differently, and its screening of the sheet's gap isn't included.", "A stack has a gap if r²SCAN gives it over 0.3 eV at its one k-point. The others are averaged in, and the mean is unsound if they are the majority.", "By our own rule, a cell is partly crystallised if its cations' strongest Bragg peak is over half a perfect crystal's. Glassy ones have 0.15 to 0.4 of it, and some lie between.", "The hybrid's gaps of these glasses can miss those of real films by about 2 eV either way. Silica's is 9.9 eV against a measured 8.9 (Afanas'ev and Stesmans, 2000).", "The quick quench leaves defects in some films, such as molecules of water, or silicon with under four anions."], "this_stack": {"electron_barrier_ev": 0.229, "hole_barrier_ev": 2.692, "r2scan_gap_at_one_k_point_ev": 1.392}, "mean_of_all_stacks": {"electron_barrier_ev": 0.104, "hole_barrier_ev": 2.815, "percent_with_a_gap": 100.0}, "partly_crystallised": false, "strongest_bragg_peak_of_the_cations": 0.193, "closest_pair_across_without_hydrogen": {"atoms": "Se–O", "angstrom": 2.89}, "hydrogens_on_no_anion": 0, "oxygens_with_two_or_more_hydrogens": 1, "quench_ps": 14.7, "structure_from_learned_potential": {"lattice_angstrom": [[11.46, 0.0, 0.0], [-5.73, 9.924, 0.0], [0.0, 0.0, 22.961]], "sites_fractional": [["Mo", 0.1549, 0.6459, 0.067], ["Se", 0.8189, 0.3097, 0.997], ["Se", 0.8216, 0.3132, 0.1389], ["Mo", 0.32, 0.978, 0.066], ["Se", 0.988, 0.6459, 0.9948], ["Se", 0.988, 0.6459, 0.139], ["Mo", 0.1552, 0.1461, 0.0674], ["Se", 0.8217, 0.8132, 0.9948], ["Se", 0.8216, 0.8125, 0.1391], ["Mo", 0.3237, 0.48, 0.0678], ["Se", 0.9882, 0.1463, 0.9951], ["Se", 0.9885, 0.1456, 0.1397], ["Mo", 0.4885, 0.8126, 0.067], ["Se", 0.1568, 0.4786, 0.9966], ["Se", 0.1554, 0.4799, 0.1393], ["Mo", 0.4884, 0.313, 0.0665], ["Se", 0.1534, 0.9796, 0.995], ["Se", 0.1548, 0.9788, 0.1389], ["Mo", 0.6551, 0.6464, 0.0668], ["Se", 0.3216, 0.3131, 0.995], ["Se", 0.3224, 0.3125, 0.1392], ["Mo", 0.8215, 0.9792, 0.0673], ["Se", 0.4887, 0.6462, 0.9948], ["Se", 0.4896, 0.6473, 0.1393], ["Mo", 0.6536, 0.1439, 0.0674], ["Se", 0.3213, 0.8115, 0.9943], ["Se", 0.3209, 0.8127, 0.1386], ["Mo", 0.8211, 0.4795, 0.0668], ["Se", 0.4884, 0.1459, 0.9943], ["Se", 0.4861, 0.1435, 0.1373], ["Mo", 0.9879, 0.8126, 0.067], ["Se", 0.6551, 0.48, 0.9945], ["Se", 0.6552, 0.48, 0.1386], ["Mo", 0.9886, 0.312, 0.0676], ["Se", 0.655, 0.9794, 0.995], ["Se", 0.6545, 0.9783, 0.1397], ["O", 0.0093, 0.4954, 0.4255], ["O", 0.5052, 0.2669, 0.2547], ["Ti", 0.1319, 0.56, 0.7824], ["O", 0.5453, 0.1572, 0.531], ["O", 0.9776, 0.3696, 0.7801], ["Al", 0.8358, 0.4526, 0.4376], ["O", 0.4481, 0.688, 0.8259], ["Ti", 0.4143, 0.7595, 0.3855], ["Ti", 0.1999, 0.9458, 0.4574], ["O", 0.771, 0.1786, 0.8514], ["O", 0.886, 0.0836, 0.759], ["Ti", 0.8772, 0.0769, 0.399], ["O", 0.4499, 0.522, 0.549], ["O", 0.413, 0.7828, 0.4637], ["Ti", 0.5146, 0.1958, 0.4518], ["O", 0.0316, 0.2398, 0.4207], ["Ti", 0.0621, 0.3892, 0.4706], ["O", 0.5085, 0.6603, 0.6687], ["O", 0.7198, 0.1609, 0.7379], ["O", 0.6641, 0.3187, 0.6081], ["O", 0.3123, 0.9992, 0.7452], ["O", 0.8089, 0.6522, 0.7221], ["O", 0.3062, 0.0026, 0.6207], ["Ti", 0.7687, 0.0195, 0.5379], ["O", 0.5355, 0.945, 0.7898], ["O", 0.2081, 0.5394, 0.5004], ["Ti", 0.8065, 0.5816, 0.3363], ["Ti", 0.8848, 0.5417, 0.7048], ["Al", 0.3769, 0.9676, 0.6822], ["O", 0.6, 0.4788, 0.343], ["O", 0.7827, 0.1287, 0.3536], ["O", 0.1242, 0.1008, 0.644], ["O", 0.3416, 0.3057, 0.3417], ["O", 0.5324, 0.9008, 0.3422], ["O", 0.1765, 0.4706, 0.6318], ["Ti", 0.3888, 0.2895, 0.7381], ["O", 0.2119, 0.1759, 0.7632], ["O", 0.7161, 0.9097, 0.8598], ["O", 0.3752, 0.2472, 0.5694], ["O", 0.539, 0.0848, 0.6586], ["O", 0.4968, 0.4835, 0.7513], ["O", 0.6555, 0.5998, 0.8479], ["Al", 0.9612, 0.8909, 0.3597], ["O", 0.6792, 0.2038, 0.2672], ["O", 0.8475, 0.7498, 0.3174], ["Ti", 0.8504, 0.8351, 0.5826], ["O", 0.3498, 0.8042, 0.6915], ["O", 0.4806, 0.2562, 0.6829], ["Ti", 0.6608, 0.2564, 0.6893], ["O", 0.1897, 0.4952, 0.8445], ["O", 0.297, 0.3878, 0.4395], ["O", 0.7193, 0.4003, 0.862], ["Ti", 0.1624, 0.2988, 0.6269], ["O", 0.6052, 0.6164, 0.4429], ["Ti", 0.4708, 0.1785, 0.5999], ["O", 0.7704, 0.0487, 0.4616], ["O", 0.3067, 0.365, 0.6793], ["O", 0.9848, 0.6255, 0.3231], ["Ti", 0.9563, 0.649, 0.5617], ["O", 0.1754, 0.9634, 0.86], ["Ti", 0.7114, 0.7215, 0.6937], ["Ti", 0.7213, 0.0327, 0.8064], ["O", 0.0744, 0.6048, 0.7017], ["Ti", 0.6261, 0.4441, 0.8089], ["O", 0.8402, 0.6126, 0.4169], ["O", 0.1609, 0.9885, 0.5242], ["O", 0.877, 0.574, 0.6271], ["O", 0.7114, 0.2828, 0.4574], ["O", 0.0029, 0.8312, 0.6062], ["O", 0.9155, 0.0082, 0.5554], ["Ti", 0.272, 0.7082, 0.5164], ["Ti", 0.1867, 0.2214, 0.3874], ["O", 0.8468, 0.8794, 0.4156], ["O", 0.7456, 0.1404, 0.5792], ["O", 0.9986, 0.2131, 0.6672], ["O", 0.2813, 0.5813, 0.7357], ["O", 0.1326, 0.6767, 0.5838], ["O", 0.2465, 0.7207, 0.3634], ["O", 0.8557, 0.7333, 0.5187], ["Ti", 0.5217, 0.6804, 0.5875], ["O", 0.1515, 0.7565, 0.4743], ["O", 0.6573, 0.8384, 0.553], ["O", 0.9311, 0.3196, 0.5191], ["O", 0.4273, 0.6114, 0.3652], ["O", 0.3752, 0.716, 0.5848], ["Ti", 0.4739, 0.4985, 0.3973], ["Ti", 0.9004, 0.2498, 0.7211], ["O", 0.953, 0.5626, 0.7985], ["Ti", 0.1841, 0.0089, 0.7834], ["Al", 0.1535, 0.9918, 0.5994], ["O", 0.1807, 0.2992, 0.5474], ["O", 0.0206, 0.9246, 0.7466], ["O", 0.2084, 0.1109, 0.4271], ["Ti", 0.8502, 0.3642, 0.8433], ["O", 0.5406, 0.2013, 0.3662], ["O", 0.7117, 0.4045, 0.7438], ["O", 0.8549, 0.494, 0.5175], ["Al", 0.4911, 0.3047, 0.3268], ["Ti", 0.3526, 0.3578, 0.5163], ["O", 0.6954, 0.6789, 0.6132], ["O", 0.6703, 0.7935, 0.7568], ["O", 0.2351, 0.7364, 0.8059], ["Ti", 0.3958, 0.7822, 0.7733], ["Ti", 0.2156, 0.6397, 0.6473], ["O", 0.8551, 0.3612, 0.6765], ["Ti", 0.6241, 0.737, 0.8307], ["Ti", 0.7447, 0.2828, 0.5437], ["Al", 0.7793, 0.7183, 0.4505], ["O", 0.4763, 0.3278, 0.4606], ["Ti", 0.985, 0.0365, 0.7044], ["Al", 0.7064, 0.2298, 0.3472], ["O", 0.3778, 0.02, 0.4484], ["O", 0.0186, 0.0662, 0.3483], ["O", 0.7903, 0.4022, 0.3586], ["Al", 0.3921, 0.5265, 0.7115], ["Ti", 0.0846, 0.6822, 0.3879], ["O", 0.0841, 0.8554, 0.3883], ["O", 0.4711, 0.2863, 0.8077], ["O", 0.9747, 0.4363, 0.8989], ["O", 0.8393, 0.8985, 0.6656], ["H", 0.6045, 0.2227, 0.2525], ["H", 0.6663, 0.1207, 0.2508], ["H", 0.4656, 0.29, 0.2231], ["H", 0.6285, 0.9637, 0.3453], ["H", 0.9586, 0.6399, 0.818], ["H", 0.2412, 0.9452, 0.8772], ["H", 0.0662, 0.4546, 0.8865], ["H", 0.2847, 0.5567, 0.8531]]}, "structure_after_r2scan": {"lattice_angstrom": [[11.46, 0.0, 0.0], [-5.73, 9.924, 0.0], [0.0, 0.0, 22.961]], "sites_fractional": [["Mo", 0.1474, 0.6194, 0.0682], ["Se", 0.8123, 0.284, 0.9966], ["Se", 0.8156, 0.2867, 0.1398], ["Mo", 0.3133, 0.9516, 0.0679], ["Se", 0.9811, 0.6215, 0.9961], ["Se", 0.9809, 0.6193, 0.1409], ["Mo", 0.1476, 0.1194, 0.0685], ["Se", 0.8148, 0.7867, 0.9957], ["Se", 0.8139, 0.7866, 0.1409], ["Mo", 0.316, 0.4535, 0.0686], ["Se", 0.9812, 0.1192, 0.9954], ["Se", 0.9808, 0.1195, 0.1407], ["Mo", 0.4808, 0.7861, 0.0682], ["Se", 0.1499, 0.4528, 0.9969], ["Se", 0.148, 0.4528, 0.1406], ["Mo", 0.4816, 0.286, 0.0682], ["Se", 0.1465, 0.9526, 0.9965], ["Se", 0.1479, 0.9529, 0.1411], ["Mo", 0.648, 0.6203, 0.0681], ["Se", 0.3148, 0.2861, 0.996], ["Se", 0.3146, 0.2863, 0.1407], ["Mo", 0.8144, 0.953, 0.0682], ["Se", 0.4816, 0.62, 0.9955], ["Se", 0.4819, 0.6203, 0.1409], ["Mo", 0.6471, 0.1182, 0.0682], ["Se", 0.3138, 0.7854, 0.9954], ["Se", 0.3139, 0.7857, 0.1405], ["Mo", 0.8148, 0.4534, 0.0679], ["Se", 0.4808, 0.1189, 0.9954], ["Se", 0.4799, 0.1166, 0.1394], ["Mo", 0.9807, 0.7865, 0.0689], ["Se", 0.6476, 0.4532, 0.9957], ["Se", 0.6493, 0.4545, 0.1401], ["Mo", 0.9815, 0.2857, 0.068], ["Se", 0.6475, 0.9526, 0.9957], ["Se", 0.6477, 0.9525, 0.1409], ["O", 0.0161, 0.5031, 0.4257], ["O", 0.5003, 0.2607, 0.2558], ["Ti", 0.1376, 0.5744, 0.783], ["O", 0.5482, 0.1706, 0.5317], ["O", 0.9841, 0.3807, 0.7801], ["Al", 0.8426, 0.4606, 0.4372], ["O", 0.4496, 0.7002, 0.8311], ["Ti", 0.4192, 0.7623, 0.3856], ["Ti", 0.2028, 0.9525, 0.457], ["O", 0.7758, 0.1873, 0.8518], ["O", 0.8859, 0.0923, 0.7571], ["Ti", 0.8792, 0.0823, 0.399], ["O", 0.4489, 0.5269, 0.5469], ["O", 0.4184, 0.7873, 0.4633], ["Ti", 0.5173, 0.2046, 0.4521], ["O", 0.0324, 0.2443, 0.4209], ["Ti", 0.0686, 0.3956, 0.4713], ["O", 0.5045, 0.6541, 0.666], ["O", 0.7241, 0.1764, 0.738], ["O", 0.669, 0.3305, 0.608], ["O", 0.3169, 0.0243, 0.7424], ["O", 0.8111, 0.6648, 0.7203], ["O", 0.3094, 0.0139, 0.621], ["Ti", 0.7695, 0.0263, 0.5381], ["O", 0.5393, 0.957, 0.7885], ["O", 0.2116, 0.5487, 0.5015], ["Ti", 0.8098, 0.5872, 0.3356], ["Ti", 0.8898, 0.5555, 0.7049], ["Al", 0.3806, 0.9791, 0.6826], ["O", 0.6034, 0.4833, 0.3424], ["O", 0.7838, 0.136, 0.3551], ["O", 0.1229, 0.1094, 0.6423], ["O", 0.3455, 0.3116, 0.3435], ["O", 0.5463, 0.9019, 0.3458], ["O", 0.184, 0.4815, 0.6322], ["Ti", 0.384, 0.2859, 0.7395], ["O", 0.2055, 0.1812, 0.7668], ["O", 0.7245, 0.9187, 0.8553], ["O", 0.3703, 0.2528, 0.569], ["O", 0.5423, 0.0976, 0.6587], ["O", 0.4861, 0.4791, 0.7535], ["O", 0.6581, 0.608, 0.845], ["Al", 0.9651, 0.8974, 0.3596], ["O", 0.6776, 0.2055, 0.2676], ["O", 0.8506, 0.7554, 0.3182], ["Ti", 0.8531, 0.8433, 0.5816], ["O", 0.3545, 0.8166, 0.6913], ["O", 0.4858, 0.2718, 0.6808], ["Ti", 0.664, 0.2702, 0.6885], ["O", 0.193, 0.5126, 0.8457], ["O", 0.2943, 0.3937, 0.4388], ["O", 0.7217, 0.4084, 0.8592], ["Ti", 0.1619, 0.3062, 0.6257], ["O", 0.6075, 0.6222, 0.4421], ["Ti", 0.4723, 0.191, 0.6008], ["O", 0.7716, 0.053, 0.4616], ["O", 0.301, 0.363, 0.6797], ["O", 0.9896, 0.632, 0.3239], ["Ti", 0.9622, 0.6592, 0.5611], ["O", 0.159, 0.9514, 0.8565], ["Ti", 0.7095, 0.729, 0.6915], ["Ti", 0.7254, 0.0448, 0.8057], ["O", 0.0803, 0.6166, 0.7013], ["Ti", 0.6245, 0.4497, 0.8078], ["O", 0.8425, 0.618, 0.4168], ["O", 0.1633, 0.9941, 0.524], ["O", 0.883, 0.5858, 0.6267], ["O", 0.7149, 0.2932, 0.4582], ["O", 0.0059, 0.8419, 0.6063], ["O", 0.9179, 0.0165, 0.5548], ["Ti", 0.2773, 0.718, 0.5162], ["Ti", 0.1871, 0.2269, 0.387], ["O", 0.8521, 0.8854, 0.4161], ["O", 0.7476, 0.1496, 0.5784], ["O", 0.9976, 0.2229, 0.6653], ["O", 0.2873, 0.5912, 0.7363], ["O", 0.139, 0.689, 0.5842], ["O", 0.2541, 0.7321, 0.3619], ["O", 0.8591, 0.7402, 0.5183], ["Ti", 0.5225, 0.6843, 0.5859], ["O", 0.1549, 0.7637, 0.4739], ["O", 0.659, 0.8456, 0.5524], ["O", 0.9349, 0.327, 0.5182], ["O", 0.425, 0.6107, 0.3642], ["O", 0.3799, 0.7252, 0.5845], ["Ti", 0.4763, 0.502, 0.3966], ["Ti", 0.9049, 0.263, 0.7208], ["O", 0.9577, 0.5749, 0.7975], ["Ti", 0.1784, 0.0129, 0.7821], ["Al", 0.1566, 0.0018, 0.599], ["O", 0.1776, 0.3081, 0.5451], ["O", 0.0204, 0.9304, 0.7414], ["O", 0.2099, 0.1186, 0.4281], ["Ti", 0.8531, 0.3721, 0.8427], ["O", 0.5461, 0.2103, 0.3669], ["O", 0.7139, 0.4192, 0.7422], ["O", 0.8616, 0.5029, 0.5176], ["Al", 0.4929, 0.3093, 0.3263], ["Ti", 0.3491, 0.3622, 0.5147], ["O", 0.697, 0.6856, 0.6116], ["O", 0.6497, 0.7894, 0.7533], ["O", 0.2444, 0.7522, 0.8029], ["Ti", 0.4066, 0.7908, 0.7731], ["Ti", 0.2222, 0.6514, 0.6474], ["O", 0.8606, 0.3759, 0.6774], ["Ti", 0.6246, 0.7443, 0.8297], ["Ti", 0.7487, 0.2936, 0.5433], ["Al", 0.7816, 0.7232, 0.4501], ["O", 0.4761, 0.3352, 0.4593], ["Ti", 0.9839, 0.0452, 0.7025], ["Al", 0.7104, 0.2384, 0.3459], ["O", 0.3815, 0.0274, 0.4487], ["O", 0.0208, 0.0721, 0.3484], ["O", 0.7967, 0.4099, 0.3587], ["Al", 0.3877, 0.5248, 0.7107], ["Ti", 0.0921, 0.6897, 0.3875], ["O", 0.0888, 0.8626, 0.3881], ["O", 0.4727, 0.2856, 0.8063], ["O", 0.9733, 0.4433, 0.8995], ["O", 0.8353, 0.9064, 0.6644], ["H", 0.5988, 0.2192, 0.2525], ["H", 0.6781, 0.1298, 0.2494], ["H", 0.469, 0.2881, 0.2225], ["H", 0.6335, 0.9826, 0.3518], ["H", 0.9616, 0.6496, 0.819], ["H", 0.2156, 0.9198, 0.8731], ["H", 0.066, 0.4625, 0.8892], ["H", 0.2881, 0.5722, 0.8556]]}, "definitions": "The barrier for holes is the channel's valence edge less the insulator's, and that for electrons is the insulator's conduction edge less the channel's. By our own rule, the glass's valence edge passes over one filled level for every 20 anions, which in oxides usually puts it 0.2 to 0.7 eV under the highest, and with nitrogen can put it further. Its conduction edge passes over up to as many empty levels that are spread over fewer than ten atoms.", "run_times": ["r²SCAN and HSE06 on the channel in our DFT code, 2 runs (3 to 12 atoms): 10 to 58 s each on 16 vCPUs (AMD EPYC).", "melt, quench and vibrations of the glass with PET-MAD, 6 runs (116 atoms): 2,775 to 2,867 s each on 4 vCPUs (AMD EPYC).", "r²SCAN relaxation of the glass in our DFT code, 6 runs (116 atoms): 217 to 786 s each on 16 vCPUs (AMD EPYC, Intel Xeon).", "levels of the glass in our DFT code, once with HSE06 and twice with dielectric-dependent PBE0, 6 runs (116 atoms): 371 to 501 s each on 16 vCPUs (AMD EPYC, Intel Xeon).", "melt and quench of the film with PET-MAD, 16 runs (128 atoms): 1,087 to 7,118 s each on 4 vCPUs (AMD EPYC, Intel Xeon).", "relaxation of the sheet on the film with PET-MAD and D3, 16 runs (164 atoms): 238 to 1,160 s each on 4 vCPUs (AMD EPYC, Intel Xeon).", "r²SCAN+rVV10 relaxation of the stack in our DFT code, 16 runs (164 atoms): 81 to 197 s each on 16 vCPUs (AMD EPYC, Intel Xeon)."]}